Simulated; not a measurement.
{"formula": "Mg5Ag", "space_group": "P-62m", "property": "orbital make-up of the electronic states", "method": {"name": "r²SCAN, with Löwdin's projections of the states", "program": "our DFT code", "known_error": "In our tests on 61 crystals, our DFT code and VASP agreed within 0.05 eV on a centre and 1 point on a share nine times in ten, but another choice of orbitals often changes a share by 10 to 60% of itself, and typically moves a centre by 0.1 eV, or by 0.3 for an early metal's d and 0.7 for a metal's p."}, "notes": ["Our DFT code projects the states on free atoms' orbitals, made orthogonal by Löwdin's method, and our own script averages over energy, so counts and shares are approximate.", "A shell's centre is the mean energy of the middle 80% of its filled states, over all its element's atoms, and its marks are the means around their 10% and 90% points. Its count includes its share of the bonds, so a formally empty shell has one too.", "Energies are from the Fermi level, and states are counted down to −12 eV. A shell may have gaps between its marks, so its centre is a mean and needn't be a level. Weight in a distant band can pull a mark far out, and the centre too.", "Densities of states are of both spins, and are converged to about 5%, except beside narrow peaks and in dips. Those at the Fermi level are averaged over about 0.1 eV, so beside a steep edge they take in its tail."], "caution": "Some of these results are doubtful; see the notes after them.", "values": {"filled_shells": {"Ag 4d": {"electrons_per_atom": 9.9, "centre_eV": -5.22, "lower_mark_eV": -5.5, "upper_mark_eV": -4.8}}, "states_at_the_fermi_level_per_eV_per_atom": 0.26, "mean_states_per_eV_per_atom_in_ranges_from_the_fermi_level": {"−1.5 to 0 eV": 0.36, "−0.3 to 0 eV": 0.29, "0 to 0.3 eV": 0.23, "0 to 1.5 eV": 0.34}, "shares_at_the_fermi_level_percent": {"Ag 4d": 1, "the rest": 99}, "states_at_the_fermi_level_per_eV_per_atom_of_its_element": {"Ag 4d": 0.017}}, "structure": {"cell": {"a": 5.38, "c": 4.932}, "sites": [["Mg", "2c", "1/3", "2/3", 0], ["Mg", "3g", 0.3212, 0, 0.5], ["Ag", "1a", 0, 0, 0]], "relaxed_in": "r²SCAN", "starting_structure": "a calculated one from the Open Quantum Materials Database"}, "ground_state": {"method": "r²SCAN", "program": "our DFT code", "energy_above_hull_meV_per_atom": 29, "magnetic_order": "none"}, "notes_on_the_results": {"notes": ["Within 1.5 eV of the Fermi level the density of states, per eV and atom and averaged over about 0.1 eV, is highest (0.50) at +1.35 eV. Within 1.5 eV of the Fermi level it is lowest (0.22) at +0.15 eV.", "The rest of the states lies in shells that aren't named, such as most elements' outer s, or in no orbital, as between the atoms. At the Fermi level it is so large that the named shells are a poor description. Most metals' empty p shells aren't projected on, so their neighbours' counts and shares take in part of that weight."]}, "run_times": {"this_property": ["Our DFT code, r²SCAN single point with density of states (6 atoms, 448 k-points, 2,548-point k-mesh for the density of states): 29 s on 4 vCPUs (AMD EPYC)."]}}